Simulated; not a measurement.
{"material": "amorphous Sb₉As₇Se₈₄", "nominal_atomic_percent": {"As": 7.0, "Sb": 9.0, "Se": 84.0}, "how_its_cells_were_made": "A learned potential (a NEP) cooled 6 melts of about 100 atoms (starting temperature 1200 K) at 0.7 K/ps, under 0.3 GPa, and another, PET-MAD, annealed them. VASP, in r²SCAN+rVV10 without spin, then relaxed each glass's atoms and volume at 0 K. The melts were cooled under a load, which was chosen to bring six trial glasses near their measured densities. So fast a quench leaves more disorder than a real glass has, and the composition may really crystallise or unmix.", "cells": 6, "density": {"method": "The volume that VASP's r²SCAN+rVV10 gave after the learned potential's quench.", "known_error": "It was about 4% under the measured density in 32 chalcogenide glasses and films.", "g_per_cm3": 4.45}, "thermal_conductivity": {"method": "Calculated by the harmonic theory of Allen and Feldman, in r²SCAN+rVV10 without spin, by our plane-wave PAW DFT code. That relaxed each cell's atoms again at its volume, to 0.003 eV/Å, and found its force constants by perturbation theory, at 300 eV and Γ. They were interpolated to 4×4×4 wavevectors, with the long-ranged forces of the Born charges. Those forces are left out in cell 6, and the levels there are smeared by 0.05 eV. A mode's diffusivity sums its couplings to the others by the heat flux, and we gave that sum's delta function a Gaussian's standard deviation of 0.34 to 0.35 meV, which is four spacings of the lower half of the modes. The modes have Bose–Einstein statistics, and the structure is frozen at every temperature. Anharmonicity, the long free paths of sound waves, any electrons' heat and a film's interfaces are left out.", "known_error": "It usually reads low, and it failed its check on changes. For about 35 chalcogenide glasses and films at room temperature, it gave a median of about 0.75 of the measured value, and 0.6 to 1.15 for eight in ten. Most bulk selenides read about 0.7, as did Ge₂Sb₂Te₅, the best-measured film, while one laboratory's films and two Te-rich glasses mostly read high. It followed the changes among bulk Ge–Ga–Se glasses, but among like tellurides it did worse than assuming none. Other temperatures are unchecked, and many such glasses soften or crystallise below 600 K.", "numerical_tests": "In tests on about ten chalcogenide cells, another k-point moved the value at 300 K by up to 4%, and the recommended 500 eV by about 1% at most. Leaving out the Born charges' forces lowered it by 2 to 6%. VASP's force constants, with our own sum, gave 7% more in one cell. Twice the atoms moved GeSe₂'s by −1 ± 3%.", "cautions": ["Some of these results are doubtful; see the notes after them."], "at_300_k_w_per_m_k": 0.135, "its_standard_error_over_the_cells": 0.002, "by_cell_at_300_k_w_per_m_k": {"1": 0.131, "2": 0.141, "3": 0.132, "4": 0.138, "5": 0.13, "6": 0.135}, "thermal_diffusivity_at_300_k_mm2_per_s": 0.105, "by_temperature_w_per_m_k": {"100 K": 0.125, "150 K": 0.131, "200 K": 0.133, "250 K": 0.134, "300 K": 0.135, "400 K": 0.135, "500 K": 0.136, "600 K": 0.136}, "notes_on_the_results": {"cautions": ["In cells 1, 2 and 6, some interpolated modes away from Γ are imaginary, and are left out.", "Cell 6: Its response to a field was very uneven, or off by over 10% by the program's estimate, so it was run again without the field."]}}, "minimum_thermal_conductivity": {"method": "Cahill and Pohl's formula, for comparison, with the speeds of sound from Voigt's averages of VASP's r²SCAN+rVV10 elastic constants. For those a learned potential proposed how the ions follow a strain.", "known_error": "It reads high. For about 35 chalcogenides, the value at 300 K was a median 1.3 times the measured one, and 1.1 to 2.1 for eight in ten. Such cells' Young's moduli average about 14% under the measured ones, so the speeds are probably a little low.", "longitudinal_and_transverse_speeds_km_per_s": [1.98, 1.02], "at_300_k_w_per_m_k": 0.23, "at_high_temperature_w_per_m_k": 0.23}, "thermodynamics": {"method": "Our harmonic sums over the same r²SCAN+rVV10 modes of our DFT code, at constant volume.", "known_error": "They weren't checked against measurements. They leave out anharmonicity, expansion, the glass transition and the configurational entropy.", "heat_capacity_j_per_g_k": {"100 K": 0.222, "150 K": 0.258, "200 K": 0.275, "250 K": 0.284, "300 K": 0.289, "400 K": 0.295, "500 K": 0.297, "600 K": 0.299}, "vibrational_entropy_at_300_k_j_per_k_and_mole_of_atoms": 44.6, "zero_point_energy_mev_per_atom": 23.8}, "vibrations": {"method": "Our sums over the same harmonic r²SCAN+rVV10 modes and Allen–Feldman diffusivities of our DFT code, with the cells pooled. A participation ratio is 1 where all atoms share a mode's energy equally.", "known_error": "They weren't checked against measurements. In four cells of various glasses, VASP's wavenumbers agreed within about 5 cm⁻¹ (root mean square). So small a cell describes the lowest band poorly, and overstates a localised mode's participation ratio.", "columns": ["per cent of the modes", "their mean diffusivity in mm²/s", "per cent of the conductivity at 300 K", "their mean participation ratio at Γ", "per cent of the infrared intensity at Γ, by the Born charges of cells 1, 2, 3, 4 and 5"], "by_wavenumber_per_cm": {"0 to 20": [4.0, 0.39, 15.6, 0.43, 0.5], "20 to 40": [11.3, 0.248, 27.8, 0.5, 1.7], "40 to 60": [12.5, 0.175, 21.7, 0.48, 3.2], "60 to 80": [10.9, 0.124, 13.4, 0.44, 4.7], "80 to 100": [9.8, 0.095, 9.1, 0.38, 6.3], "100 to 120": [8.7, 0.06, 5.1, 0.3, 5.8], "120 to 140": [5.9, 0.033, 1.9, 0.18, 5.7], "140 to 160": [1.8, 0.017, 0.3, 0.07, 5.6], "160 to 180": [1.6, 0.018, 0.3, 0.06, 8.4], "180 to 200": [4.2, 0.021, 0.8, 0.09, 19.3], "200 to 220": [5.8, 0.019, 1.0, 0.11, 13.1], "220 to 240": [7.4, 0.02, 1.3, 0.14, 11.9], "240 to 260": [8.5, 0.014, 1.1, 0.12, 8.3], "260 to 280": [7.2, 0.01, 0.6, 0.09, 5.2], "280 to 300": [0.4, 0.001, 0.0, 0.03, 0.3]}}, "run_times": ["r²SCAN+rVV10 relaxation, perturbation theory with a field and Allen–Feldman sums in our DFT code, 6 runs (100 atoms): 1,117 to 1,374 s each on 16 vCPUs (AMD EPYC).", "r²SCAN+rVV10 relaxation, perturbation theory and Allen–Feldman sums in our DFT code (100 atoms): 938 s on 16 vCPUs (AMD EPYC)."]}